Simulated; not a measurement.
{"property": "XPS core-level shifts at a defect", "host": "β-Ga₂O₃", "formula": "Ga2O3", "space_group": "C2/m", "defect": "In on a site of Ga next to Zr on a site of Ga", "symbol": "In_Ga–Zr_Ga(+1)", "charge": 1, "series": ["Core-level shifts of In in β-Ga₂O₃", "Core-level shifts of Zr in β-Ga₂O₃", "Core-level shifts of the host's atoms around a guest on a site of Ga next to Zr on a site of Ga in β-Ga₂O₃"], "method": "Every value is calculated by DFT, and not measured, in the plane-wave PAW program VASP 6.6.1. The cell has 170 sites, on a lattice from r²SCAN in our DFT code, with one mean-value k-point, a cutoff of 410 eV, a finer grid for the density than usual and the PAW files Ga_d_GW, In_d, O and Zr_sv. The start is the lowest state of this charge in an earlier search of many sites, shapes and spins, in r²SCAN and HSE06. Its relaxation is in the meta-GGA r²SCAN, as a closed shell. That state's bonds, charges and core levels are used to choose at most three atoms, within 5.5 Å of the defect. On that structure, r²SCAN, the screened hybrid HSE06 and the GGA PBEsol give each one's binding energy as the difference of two total energies (ΔSCF), without and with a whole core hole. Its electron leaves the cell, the valence electrons relax, and the atoms and the other core electrons are held. The hole has no spin, and there is no spin–orbit coupling. Such an energy holds a constant of the PAW file, so only its shift is given, from a reference in the same supercell. Our own code aligns each cell with the perfect one by its far atoms' core levels, and takes out the potential of a charged defect's images, as Kumagai and Oba's point charges (Phys. Rev. B 89, 195205) in the crystal's calculated static permittivity. Bader charges are from critic2, with the smooth valence density summed in the whole density's basins, so they can differ from all-electron ones. The warm-ups start from neutral atoms' density, which in a charged cell draws a harmless warning from VASP's mixer (BRMIX).", "definitions": "A positive shift is to a higher binding energy. It's that between two peaks of one sample, with one Fermi level, in the limit of few defects. A defect that moves the Fermi level also moves all the peaks together, which isn't counted. A charged defect's own potential is counted, with no screening by free carriers or by a nearby defect of the other sign. The initial-state part is from the Kohn–Sham core level in the ground state, and the screening part is the rest, which is negative where the electrons screen the hole better than at the reference. The final state is the one that an SCF with a closed shell reached, and there are no satellites, widths or intensities. Few atoms lie beside a dilute defect, so a shift doesn't show that its peak could be seen. A small v is a vacancy.", "lab_check": "This method missed its lab check, whose mark was a mean miss of 25%. On 36 shifts of a host's atom with one or two known bonds changed, r²SCAN's mean miss was 0.63 eV, or 56% of the measured shifts' mean size (59% in HSE06 and 52% in PBEsol). Of the 34 that were measured at 0.3 eV or more, it gave 33 the right sign and 1 almost no shift, but it gave the smaller shift of Si–H in silicon the wrong sign. All are lines of O, C, Si, Ge or As, so no metal's line was checked, and none was measured at a lone defect in a bulk crystal. They are of the same bond at a surface, at an interface or in a film, where its strain, screening and charge differ. Our shift was too large in 13 of the 14 where our defect was charged (mostly O–H), and too small in 15 of the 22 where it was neutral. On 6 shifts between two forms of a guest, mostly in heavily doped or implanted samples, r²SCAN's mean miss was 2.55 eV (89%), with every sign right. Most of that miss is from two shifts in SiO₂ between forms of opposite charge, which it made about 2.5 times too large.", "known_error": "In our tests in r²SCAN, a cell about twice as large moved 35 shifts at 16 charged defects by a mean 0.02 eV (1.5% of their mean size) and at most 0.08, and 12 shifts at 6 neutral ones by a mean 0.04 eV (6%) and at most 0.15, at a deep defect in silicon. A cutoff of 600 eV with harder PAW files for the light elements moved 20 shifts by a mean 0.01 eV (0.7%). Like atoms' core levels in the perfect cells differ by up to 0.04 eV, and mostly by under 0.01, so a shift of under 0.1 eV means little. Searching 61 defects again, with three times the random moves, found a lower state at 7 of their 183 stable charges (4%).", "lines": [{"line": "In 3d", "atom": "In1", "which": "the defect's own In", "neighbours_in_r²SCAN": "6 O at 2.06 to 2.23 Å", "Bader_charge_in_r²SCAN_e": 1.97, "against": "the line of In_Ga(0) in the same crystal", "shift_eV": {"r²SCAN": 0.41, "HSE06": 0.42, "PBEsol": 0.39}, "agreement_between_methods": "The three methods agree on the sign. They span 0.03 eV, or 7% of their mean size.", "parts_in_r²SCAN_eV": {"initial_state": 0.42, "screening": -0.01}, "alignment_and_images_included_in_r²SCAN_eV": 0.37, "reference_sites_in_r²SCAN": [{"neighbours": "6 O at 2.07 to 2.20 Å", "Bader_charge_e": 1.97}]}, {"line": "Zr 3d", "atom": "Zr2", "which": "the defect's own Zr", "neighbours_in_r²SCAN": "6 O at 2.02 to 2.19 Å", "Bader_charge_in_r²SCAN_e": 2.67, "against": "the line of Zr_Ga(+1) in the same crystal", "shift_eV": {"r²SCAN": 0.0, "HSE06": 0.01, "PBEsol": 0.0}, "agreement_between_methods": "The three methods agree that it's within 0.1 eV of zero. They span 0.01 eV.", "parts_in_r²SCAN_eV": {"initial_state": 0.01, "screening": -0.01}, "alignment_and_images_included_in_r²SCAN_eV": 0.07, "reference_sites_in_r²SCAN": [{"neighbours": "6 O at 2.02 to 2.18 Å", "Bader_charge_e": 2.68}]}, {"line": "O 1s", "atom": "O9", "which": "the O whose bonds the defect changes most, or one of several such, which is on or near a site of its own, 2.1 Å from the nearest part of the defect", "neighbours_in_r²SCAN": "2 Ga at 1.88 to 2.12 Å, 1 Zr at 2.13 Å and 1 In at 2.23 Å", "Bader_charge_in_r²SCAN_e": -1.34, "against": "the line of O on the same kind of site in the perfect crystal", "shift_eV": {"r²SCAN": 0.36, "HSE06": 0.4, "PBEsol": 0.31}, "shift_from_the_mean_line_of_all_its_sites_eV": {"r²SCAN": 0.46, "HSE06": 0.5, "PBEsol": 0.42}, "agreement_between_methods": "The three methods agree on the sign. They span 0.09 eV, or 25% of their mean size.", "parts_in_r²SCAN_eV": {"initial_state": 0.37, "screening": -0.01}, "alignment_and_images_included_in_r²SCAN_eV": 0.45, "reference_sites_in_r²SCAN": [{"is_this_atom's": true, "share": 0.33, "neighbours": "4 Ga at 1.87 to 2.08 Å", "Bader_charge_e": -1.31, "shift_from_the_mean_eV": 0.1}, {"share": 0.33, "neighbours": "3 Ga at 1.84 to 1.94 Å", "Bader_charge_e": -1.3, "shift_from_the_mean_eV": 0.12}, {"share": 0.33, "neighbours": "3 Ga at 1.84 to 1.94 Å", "Bader_charge_e": -1.3, "shift_from_the_mean_eV": -0.22}]}], "structure_in_r²SCAN": {"shape": "One In lies on a 6-fold site of Ga, with 6 O at 2.06 to 2.23 Å. One Zr lies on a 6-fold site of Ga, with 6 O at 2.02 to 2.19 Å. Those two atoms are 3.29 Å apart. The site of Ga that holds In is of kind 2 of 2, which has 6 O at 1.94 to 2.07 Å in the perfect crystal. The site of Ga that holds Zr is of kind 2 of 2, which has 6 O at 1.94 to 2.07 Å in the perfect crystal.", "largest_force_eV_per_Å": 0.03, "triplet_above_the_closed_shell_at_this_structure_and_k_point_eV": 3.65, "nearest_and_most_shifted_atoms": {"columns": "atom, x, y and z (Å from the defect's middle), Bader charge (e), and initial-state shift (eV; Ga 2p, In 3d, O 1s and Zr 3d) from its own site in the perfect crystal, or for one of the defect's own atoms from its reference", "rows": ["In1 -0.896 -0.775 -1.139 +1.97 +0.42", "Zr2 0.896 0.775 1.139 +2.67 +0.01", "O3 0.521 2.412 2.258 -1.30 +0.66", "O4 0.501 -0.869 2.250 -1.31 +0.70", "O5 2.911 0.767 1.390 -1.31 +0.60", "O6 -2.936 -0.750 -1.447 -1.30 +0.14", "O7 -0.443 -2.444 -2.305 -1.29 +0.23", "O8 -0.456 0.917 -2.293 -1.29 +0.31", "O9 -1.090 0.857 0.370 -1.34 +0.37", "O10 1.138 -0.796 -0.351 -1.34 +0.37", "O11 1.036 2.327 -0.398 -1.33 +0.38", "O12 -0.995 -2.367 0.379 -1.30 +0.34", "Ga13 -0.860 -3.862 -1.067 +2.00 +0.23", "Ga14 0.878 3.894 0.994 +2.00 +0.45", "Ga15 -0.898 2.362 -1.104 +2.00 +0.37", "Ga16 0.904 -2.381 1.023 +2.00 +0.46", "O17 1.967 0.764 4.154 -1.30 +0.56", "Ga18 0.999 2.330 4.046 +1.91 +0.47", "Ga19 0.990 -0.797 4.043 +1.92 +0.51"]}, "references": {"In_Ga(0)": "One In lies on a 6-fold site of Ga, with 6 O at 2.07 to 2.20 Å. The site of Ga that holds In is of kind 2 of 2, which has 6 O at 1.94 to 2.07 Å in the perfect crystal.", "Zr_Ga(+1)": "One Zr lies on a 6-fold site of Ga, with 6 O at 2.02 to 2.18 Å. The site of Ga that holds Zr is of kind 2 of 2, which has 6 O at 1.94 to 2.07 Å in the perfect crystal."}, "primitive_cell_Å": ["0.0000 3.0398 0.0000", "-1.3888 0.0000 5.6410", "6.1283 -1.5199 0.0022"], "supercell_matrix": [[-2, -2, -1], [-4, 1, 0], [1, -1, -2]], "nearest_image_Å": 12.6}, "run_times": ["r²SCAN relaxation in VASP, with core levels and a triplet's single point, 3 runs (170 atoms): 1,558 to 1,705 s each on 16 vCPUs (AMD EPYC, Intel Xeon).", "r²SCAN relaxation of the perfect cell in VASP, with core levels (170 atoms): 1,010 s on 16 vCPUs (AMD EPYC).", "r²SCAN single point in VASP, and its Bader charges in critic2, 4 runs (170 atoms): 614 to 851 s each on 16 vCPUs (AMD EPYC, Intel Xeon).", "r²SCAN single points without a core hole and with each, in VASP, from a semilocal warm-up, 4 runs (170 atoms): 1,236 to 3,367 s each on 16 vCPUs (AMD EPYC).", "HSE06 single point without a core hole, in VASP, from a semilocal warm-up, 4 runs (170 atoms): 2,408 to 4,053 s each on 16 vCPUs (AMD EPYC).", "HSE06 single point with a core hole, in VASP, from a semilocal warm-up, 8 runs (170 atoms): 2,482 to 4,269 s each on 16 vCPUs (AMD EPYC, Intel Xeon).", "PBEsol single points without a core hole and with each, in VASP, from a semilocal warm-up, 4 runs (170 atoms): 687 to 1,975 s each on 16 vCPUs (AMD EPYC).", "PBEsol single point without a core hole, in VASP, from a semilocal warm-up (170 atoms): 371 s on 16 vCPUs (AMD EPYC)."]}